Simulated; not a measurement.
{"material": "amorphous SiO₂/largely crystalline HfO₂ with an oxide layer of 75% Ge and 25% Th", "family": "dipole layers between amorphous silica and largely crystalline hafnia", "design": {"dopant": "Ge", "codopant": "Th", "share": 25}, "added_cations_1e14_per_cm2": {"Ge": 5.44, "Th": 1.81}, "method": "Learned potentials made this structure. NEP89 quenched the two films, and PET-MAD relaxed them, and then, with every mass set to 25 u, melted the middle of the stack at 5000 K, held it at 3200 K for 4.5 ps, cooled it to 1400 K in 9 ps and then to 100 K, and relaxed it. r²SCAN at 500 eV (PAW, Γ point, dipole correction) then relaxed it for up to 12 steps, towards 0.12 eV/Å. Atoms tagged 0 stayed where the potentials put them, and those tagged 2 moved as one body. The undoped stacks' and crystalline oxides' values were calculated beforehand in the DFT code, with the same PAW files. A threshold shift is the vacuum step of a blank, which is the same stack with a layer of HfO₂, less this stack's.", "check_against_measurements": "This method missed its check: for six elements, differences between mean shifts were 0.32 V off, where 0.25 was allowed and predicting no change gives 0.44. That supports a large change's direction, and not its size. The other quantities are unchecked. No measured shift was compared for Ge. No measured shift was compared for Th.", "limits": "There is no silicon channel, gate metal or fixed charge, and the layer was put at the interface by hand. The potentials have no explicit long-range electrostatics. PET-MAD's energies favour large dipoles more than r²SCAN's do, so it probably exaggerates differences between layers. The slab's free faces can set its gap. The melt's height is fixed by an assumed volume for each oxide, which the added thickness mostly repeats.", "note": "This is one small glass. Its step scatters from glass to glass by 0.6 to 1.2 V, depending on the layer, so only the mean of many is a prediction. A state's shares are as the DFT code divides it among the atoms, and another division would give other shares.", "zero_of_the_shifts": "The blank only adds HfO₂ to HfO₂, which should shift nothing, yet its vacuum step lies 0.26 ± 0.05 V from that of the stack with no layer, for an unknown cause. So the zero of these shifts is unsure by about that much, and those from the blank were mostly more negative than the measured ones. This layer's mean shift is negative from the blank and positive from the stack with no layer, so the calculation doesn't show which way it moves a threshold.", "threshold_shift_of_all_cells_V": {"mean": -0.106, "standard_error": 0.07, "cells": 124, "mean_from_the_stack_with_no_layer": 0.166}, "r2SCAN": {"vacuum_step_hafnia_less_silica_eV": -2.573, "slab_gap_eV": 2.454, "highest_filled_state_shares": {"O": 0.94, "Si": 0.06, "Hf": 0.0, "Ge": 0.0, "Th": 0.0}, "lowest_empty_state_shares": {"O": 0.62, "Si": 0.03, "Hf": 0.07, "Ge": 0.26, "Th": 0.02}, "threshold_shift_V": 0.929, "largest_force_left_eV_per_angstrom": 0.055, "dopants": {"Ge": {"effective_coordination_number": 4.08, "oxygen_bond_angstrom": 1.759, "share_of_its_oxygens_on_Si": 0.26, "share_of_its_oxygens_on_Hf": 0.37}, "Th": {"effective_coordination_number": 4.8, "oxygen_bond_angstrom": 2.293, "share_of_its_oxygens_on_Si": 0.3, "share_of_its_oxygens_on_Hf": 0.4}}, "Si_O_Si_bridges": 43, "oxygens_on_one_Si": 9, "O_O_bonds": 0}, "structure_from_the_learned_potentials": {"cell_angstrom": [10.5, 10.5, 29.0], "elements": "O Si Si O O Si Si O O Si O O Si O O O O O Si O O O O O O O O O Si O O Si O O O Si Si O O O Si O O O Si O O Si O O Si Si Si O Si O O O O Si O O Si Si Si O Si Si O O O O O O Hf O Hf Hf O O O O Hf Hf O Hf O O O O O O Hf Hf O O Hf Hf O O Hf O O Hf Hf O O O O Hf Hf O O Hf O O Hf O O O O O Hf O O Hf O Hf O Hf O O O O Hf O O O Hf O O O O Hf Ge O Ge O Th O O Ge O O O O O Ge O O O Th O Ge Ge O O O", "tags": "011101000001011010001111010101010000000011110111101000111001010111011001112211222121221112221211221122122221111211211122121212111222221211221121111111111111111111111111", "positions_angstrom": [[0.079, 10.281, 7.568], [5.907, 2.29, 11.352], [4.038, 6.294, 12.806], [1.085, 3.65, 9.766], [1.404, 2.57, 7.364], [6.803, 3.765, 8.922], [5.028, 10.358, 6.932], [2.867, 2.865, 5.254], [10.083, 4.404, 7.588], [9.795, 4.608, 5.976], [2.537, 8.238, 8.336], [4.049, 4.966, 13.783], [1.362, 2.436, 5.743], [7.478, 1.483, 11.124], [3.614, 9.798, 10.576], [9.0, 10.304, 5.409], [10.22, 9.556, 14.362], [5.268, 10.115, 8.511], [1.043, 3.939, 8.164], [8.203, 4.44, 5.625], [8.148, 9.757, 9.494], [5.184, 6.012, 11.664], [9.992, 2.748, 11.636], [0.099, 9.313, 9.612], [4.459, 1.349, 6.629], [7.635, 9.062, 18.148], [0.972, 0.906, 5.352], [5.255, 7.741, 9.705], [0.024, 10.211, 5.93], [0.029, 5.724, 12.302], [4.045, 9.175, 6.399], [3.2, 0.571, 11.507], [6.815, 3.069, 7.408], [0.403, 8.743, 5.409], [2.076, 5.134, 7.769], [9.358, 0.05, 8.62], [3.682, 5.298, 7.991], [0.218, 3.483, 5.216], [10.279, 6.094, 5.526], [7.656, 1.917, 5.289], [5.272, 6.162, 10.052], [8.779, 10.01, 12.093], [6.088, 3.188, 12.695], [1.999, 1.49, 10.945], [0.621, 7.326, 6.149], [3.922, 5.425, 9.566], [4.608, 1.417, 11.615], [5.04, 9.328, 9.921], [6.158, 9.733, 11.076], [2.228, 7.192, 5.939], [9.608, 8.942, 13.02], [4.264, 2.882, 6.1], [7.805, 0.562, 6.154], [8.265, 0.832, 7.699], [8.93, 2.346, 10.49], [5.75, 2.973, 9.906], [6.448, 5.352, 9.204], [6.435, 10.212, 6.15], [4.238, 3.925, 7.357], [0.999, 6.869, 11.726], [4.31, 6.599, 7.238], [1.159, 6.966, 10.137], [3.308, 7.849, 6.948], [1.144, 2.88, 11.212], [0.97, 8.127, 8.989], [9.734, 1.301, 9.628], [7.058, 3.302, 5.837], [7.691, 10.194, 10.94], [4.548, 7.61, 13.596], [5.545, 3.432, 5.22], [0.199, 7.421, 7.734], [8.234, 3.54, 9.68], [10.244, 0.237, 16.796], [1.975, 7.221, 19.837], [4.36, 3.728, 22.258], [0.478, 3.731, 23.733], [6.135, 8.984, 19.641], [3.439, 7.197, 18.318], [5.776, 5.483, 21.776], [3.246, 5.478, 21.97], [2.92, 0.227, 23.781], [4.739, 9.046, 18.192], [7.024, 1.977, 23.359], [0.802, 5.493, 19.654], [8.497, 5.478, 21.971], [7.025, 8.977, 23.359], [5.854, 3.754, 15.591], [1.995, 3.691, 19.898], [6.324, 7.884, 15.708], [8.169, 7.226, 23.783], [5.729, 3.731, 23.731], [5.773, 1.981, 21.773], [3.43, 3.764, 18.477], [1.775, 8.976, 23.36], [8.363, 7.939, 13.418], [10.228, 2.285, 18.076], [1.774, 5.477, 23.361], [4.361, 7.228, 22.26], [7.186, 0.234, 19.93], [0.917, 2.903, 15.505], [1.774, 1.977, 23.359], [0.479, 0.231, 23.732], [0.887, 6.479, 15.116], [9.612, 3.728, 22.259], [9.611, 7.23, 22.259], [0.478, 7.232, 23.735], [0.524, 1.982, 21.775], [9.936, 0.243, 19.995], [10.178, 8.644, 18.124], [8.705, 7.216, 18.313], [6.0, 5.468, 19.623], [3.247, 8.977, 21.971], [2.164, 0.353, 15.822], [8.751, 3.706, 18.334], [8.17, 0.227, 23.781], [9.93, 3.696, 20.13], [8.742, 0.225, 18.348], [4.641, 3.758, 20.108], [2.919, 7.225, 23.783], [3.246, 1.98, 21.97], [7.185, 7.122, 19.691], [8.496, 8.979, 21.971], [3.484, 0.196, 18.483], [2.92, 3.727, 23.784], [9.908, 7.225, 20.131], [9.61, 0.229, 22.258], [4.661, 0.235, 20.123], [6.128, 1.954, 19.635], [4.654, 1.978, 18.2], [4.36, 0.229, 22.258], [5.728, 0.232, 23.732], [0.526, 5.482, 21.776], [8.497, 1.979, 21.969], [5.728, 7.231, 23.734], [0.882, 8.929, 19.698], [0.525, 8.981, 21.775], [1.991, 0.259, 19.879], [2.209, 9.012, 18.055], [7.025, 5.477, 23.36], [5.775, 8.981, 21.776], [4.663, 7.2, 20.052], [7.627, 1.892, 18.122], [8.171, 3.727, 23.783], [0.857, 2.012, 19.736], [5.005, 3.538, 14.071], [1.73, 3.573, 12.524], [7.311, 4.638, 15.983], [7.182, 3.79, 19.721], [0.764, 8.516, 15.981], [8.988, 7.507, 16.226], [2.168, 1.938, 17.912], [3.391, 0.599, 14.577], [4.657, 10.015, 15.126], [3.436, 7.589, 16.227], [7.626, 5.647, 14.591], [0.369, 8.268, 12.279], [2.525, 6.571, 12.321], [4.686, 8.247, 15.212], [2.826, 0.079, 13.016], [7.328, 5.407, 17.638], [9.88, 5.483, 18.227], [0.45, 4.591, 14.128], [2.207, 5.439, 18.083], [0.87, 1.591, 16.602], [7.813, 7.365, 14.945], [4.67, 5.413, 18.111], [8.742, 3.702, 16.223], [3.929, 2.252, 14.524]]}, "structure_after_r2SCAN": {"cell_angstrom": [10.5, 10.5, 29.0], "elements": "O Si Si O O Si Si O O Si O O Si O O O O O Si O O O O O O O O O Si O O Si O O O Si Si O O O Si O O O Si O O Si O O Si Si Si O Si O O O O Si O O Si Si Si O Si Si O O O O O O Hf O Hf Hf O O O O Hf Hf O Hf O O O O O O Hf Hf O O Hf Hf O O Hf O O Hf Hf O O O O Hf Hf O O Hf O O Hf O O O O O Hf O O Hf O Hf O Hf O O O O Hf O O O Hf O O O O Hf Ge O Ge O Th O O Ge O O O O O Ge O O O Th O Ge Ge O O O", "tags": "011101000001011010001111010101010000000011110111101000111001010111011001112211222121221112221211221122122221111211211122121212111222221211221121111111111111111111111111", "positions_angstrom": [[0.079, 10.281, 7.568], [5.98, 2.255, 11.29], [4.216, 6.237, 12.729], [1.1, 3.635, 9.758], [1.404, 2.57, 7.364], [6.862, 3.757, 8.903], [5.028, 10.358, 6.932], [2.867, 2.865, 5.254], [10.083, 4.404, 7.588], [9.795, 4.608, 5.976], [2.537, 8.238, 8.336], [4.265, 4.954, 13.765], [1.362, 2.436, 5.743], [7.541, 1.439, 11.089], [3.671, 9.754, 10.554], [9.0, 10.304, 5.409], [10.286, 9.504, 14.288], [5.268, 10.115, 8.511], [1.043, 3.939, 8.164], [8.203, 4.44, 5.625], [8.162, 9.722, 9.459], [5.347, 5.907, 11.596], [10.06, 2.71, 11.638], [0.116, 9.285, 9.633], [4.459, 1.349, 6.629], [8.066, 8.899, 17.925], [0.972, 0.906, 5.352], [5.329, 7.72, 9.689], [0.024, 10.211, 5.93], [0.193, 5.708, 12.289], [4.045, 9.175, 6.399], [3.268, 0.546, 11.439], [6.815, 3.069, 7.408], [0.403, 8.743, 5.409], [2.076, 5.134, 7.769], [9.358, 0.05, 8.62], [3.682, 5.298, 7.991], [0.218, 3.483, 5.216], [10.279, 6.094, 5.526], [7.656, 1.917, 5.289], [5.358, 6.135, 9.995], [8.885, 9.982, 12.024], [6.253, 3.143, 12.62], [2.042, 1.44, 10.896], [0.621, 7.326, 6.149], [3.979, 5.419, 9.555], [4.664, 1.412, 11.571], [5.099, 9.301, 9.905], [6.214, 9.711, 11.073], [2.228, 7.192, 5.939], [9.775, 8.914, 12.892], [4.264, 2.882, 6.1], [7.805, 0.562, 6.154], [8.265, 0.832, 7.699], [8.983, 2.332, 10.492], [5.803, 2.956, 9.867], [6.518, 5.342, 9.135], [6.435, 10.212, 6.15], [4.238, 3.925, 7.357], [1.174, 6.829, 11.69], [4.31, 6.599, 7.238], [1.223, 6.927, 10.101], [3.308, 7.849, 6.948], [1.204, 2.834, 11.174], [0.981, 8.116, 8.988], [9.767, 1.287, 9.621], [7.058, 3.302, 5.837], [7.748, 10.161, 10.915], [4.753, 7.603, 13.419], [5.545, 3.432, 5.22], [0.199, 7.421, 7.734], [8.28, 3.526, 9.696], [10.66, 0.13, 16.644], [2.44, 7.072, 19.606], [4.877, 3.573, 22.025], [0.995, 3.576, 23.5], [6.585, 8.829, 19.405], [3.881, 7.051, 18.092], [6.293, 5.328, 21.542], [3.763, 5.323, 21.737], [3.437, 0.072, 23.548], [5.187, 8.894, 17.962], [7.541, 1.822, 23.126], [1.274, 5.338, 19.416], [9.014, 5.324, 21.738], [7.542, 8.822, 23.126], [6.153, 3.677, 15.491], [2.481, 3.538, 19.684], [6.662, 7.812, 15.516], [8.686, 7.072, 23.55], [6.246, 3.576, 23.498], [6.29, 1.826, 21.54], [3.904, 3.612, 18.251], [2.292, 8.821, 23.127], [8.586, 7.816, 13.199], [10.716, 2.223, 17.841], [2.292, 5.322, 23.128], [4.878, 7.074, 22.027], [7.658, 0.081, 19.705], [1.322, 2.767, 15.302], [2.292, 1.822, 23.126], [0.996, 0.076, 23.499], [1.227, 6.404, 14.963], [10.129, 3.573, 22.026], [10.128, 7.075, 22.026], [0.995, 7.078, 23.502], [1.041, 1.827, 21.542], [10.412, 0.095, 19.752], [10.612, 8.48, 17.875], [9.147, 7.057, 18.091], [6.466, 5.324, 19.387], [3.764, 8.822, 21.738], [2.525, 0.206, 15.682], [9.204, 3.564, 18.11], [8.687, 0.072, 23.548], [10.405, 3.548, 19.906], [9.173, 0.047, 18.133], [5.132, 3.605, 19.875], [3.436, 7.07, 23.55], [3.763, 1.825, 21.737], [7.658, 6.971, 19.486], [9.014, 8.824, 21.738], [3.93, 0.042, 18.258], [3.438, 3.572, 23.551], [10.391, 7.077, 19.9], [10.127, 0.074, 22.024], [5.148, 0.074, 19.888], [6.603, 1.804, 19.396], [5.12, 1.822, 17.982], [4.877, 0.074, 22.025], [6.245, 0.077, 23.498], [1.043, 5.328, 21.543], [9.014, 1.824, 21.736], [6.245, 7.076, 23.501], [1.339, 8.785, 19.45], [1.042, 8.826, 21.542], [2.47, 0.122, 19.674], [2.648, 8.883, 17.851], [7.542, 5.322, 23.127], [6.292, 8.826, 21.543], [5.141, 7.06, 19.824], [8.1, 1.743, 17.896], [8.688, 3.572, 23.55], [1.334, 1.871, 19.502], [5.221, 3.52, 14.004], [1.838, 3.525, 12.462], [7.649, 4.52, 15.798], [7.66, 3.643, 19.498], [1.1, 8.433, 15.711], [9.323, 7.318, 16.006], [2.628, 1.792, 17.705], [3.72, 0.541, 14.436], [5.017, 9.969, 14.933], [3.826, 7.474, 16.039], [7.907, 5.528, 14.4], [0.615, 8.259, 12.27], [2.712, 6.517, 12.232], [5.033, 8.198, 15.024], [2.951, 0.055, 12.962], [7.743, 5.272, 17.448], [10.323, 5.332, 18.007], [0.574, 4.507, 14.072], [2.653, 5.275, 17.867], [1.292, 1.478, 16.411], [8.12, 7.246, 14.747], [5.116, 5.277, 17.894], [9.122, 3.618, 15.969], [4.195, 2.206, 14.495]]}, "run_times": ["melt and quench of 2 cells with the learned potential PET-MAD, 64 runs (168 atoms): 2,076 to 5,942 s each on 4 vCPUs (AMD EPYC, Intel Xeon).", "r²SCAN relaxation, 127 runs (168 atoms): 163 to 1,431 s each on 16 vCPUs (AMD EPYC, Intel Xeon).", "HSE06 single point, 4 runs (168 atoms): 518 to 877 s each on 16 vCPUs (AMD EPYC, Intel Xeon)."]}